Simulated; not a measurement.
{"formula": "Ca2AlTaO6", "space_group": "P4mm", "property": "band gap", "method": {"name": "HSE06, without phonons or spin–orbit coupling, but for the values that name the coupling", "program": "dft"}, "notes": ["The change that spin–orbit coupling makes to the gap is from HSE06 made self-consistent with it."], "values": {"band_gap_eV": 4.32, "gap_type": "indirect", "valence_top_at": "R", "conduction_bottom_at": "Γ", "least_direct_gap_eV": 4.77, "least_direct_gap_at": "Γ", "band_gap_with_spin_orbit_eV": 4.22, "least_direct_gap_with_spin_orbit_eV": 4.64}, "structure": {"cell": {"a": 5.396, "c": 3.918}, "sites": [["Ca", "2c", 0.5, 0, 0], ["Al", "1a", 0, 0, 0.4856], ["Ta", "1b", 0.5, 0.5, 0.4885], ["O", "1a", 0, 0, 0.9813], ["O", "1b", 0.5, 0.5, 0.9846], ["O", "4d", 0.2459, 0.2459, 0.4791]], "relaxed_in": "r²SCAN", "starting_structure": "a calculated one from the Alexandria database"}, "ground_state": {"method": "r²SCAN", "program": "dft", "energy_above_hull_meV_per_atom": 105, "band_gap_eV": 3.29, "band_gap_with_spin_orbit_eV": 3.18, "magnetic_order": "none"}, "notes_on_the_results": {"notes": ["The remaining notes are on the crystal's structure and ground state.", "The crystal lies 105 meV per atom above another structure of this formula, one from OQMD in space group P2_1/c."], "on_the_method": {"known_error": "In our tests on 35 oxides of early transition metals to which it gave over 4 eV, HSE06's gap was always wider than the measured one, mostly an edge of absorption, by 1.0 eV on average."}}, "run_times": {"this_property": ["HSE06 single point with band energies, 2 runs (10 atoms): 8 s (45 k-points, bands at 1 k-point) and 20 s (54 k-points, bands at 5 k-points) on 16 vCPUs (Intel Xeon).", "HSE06+SOC single point with band energies (10 atoms, 45 k-points, bands at 1 k-point): 44 s on 16 vCPUs (Intel Xeon).", "Together these used 19 vCPU-minutes."]}}